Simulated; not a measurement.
{"formula": "C16H14BrNO2S2", "space_group": "P-1", "property": "Bader charges", "method": {"name": "r²SCAN+rVV10, with Bader's analysis of the density", "program": "our DFT code", "known_error": "In our tests on over 100 crystals, our DFT code's and VASP's mean charges of an element differed by 0.01 e in the median, and by about 0.3 e at most, in perchlorates, where our DFT code's match a calculation with all the electrons."}, "notes": ["Sites are numbered by element in the order of the structure's list, and are given only where an element's atoms differ by 0.05 e or more.", "A Bader charge is not an oxidation state: in a salt it's usually smaller, and in an alloy it also counts how the atoms share the space.", "Our own script averages the atoms' charges, and gives any maximum of the density on a bond between two like atoms of a non-metal or metalloid to those atoms.", "The remaining notes are on the crystal's structure and ground state.", "In a crystal of molecules, the gap in r²SCAN+rVV10 was typically 35 to 45% narrower than by G₀W₀ in our tests."], "structure": {"cell": {"a": 6.519, "b": 7.452, "c": 16.809, "alpha": 84.56, "beta": 82.79, "gamma": 83.15}, "sites": [["C", "2i", 0.0045, 0.4597, 0.3794], ["C", "2i", 0.0865, 0.4462, 0.8174], ["C", "2i", 0.0993, 0.4722, 0.1484], ["C", "2i", 0.1861, 0.7228, 0.843], ["C", "2i", 0.2489, 0.5576, 0.8119], ["C", "2i", 0.2713, 0.807, 0.0121], ["C", "2i", 0.3047, 0.8738, 0.8465], ["C", "2i", 0.3093, 0.9148, 0.6474], ["C", "2i", 0.3173, 0.2817, 0.405], ["C", "2i", 0.3403, 0.8595, 0.5696], ["C", "2i", 0.3544, 0.2282, 0.3273], ["C", "2i", 0.4104, 0.7263, 0.4182], ["C", "2i", 0.4341, 0.9368, 0.7822], ["C", "2i", 0.4508, 0.9166, 0.2111], ["C", "2i", 0.4582, 0.8715, 0.7004], ["C", "2i", 0.4736, 0.2394, 0.4571], ["H", "2i", 0.0626, 0.6411, 0.6495], ["H", "2i", 0.0904, 0.5447, 0.3334], ["H", "2i", 0.1033, 0.312, 0.7961], ["H", "2i", 0.1174, 0.4578, 0.5861], ["H", "2i", 0.1497, 0.7204, 0.0096], ["H", "2i", 0.2482, 0.5255, 0.1399], ["H", "2i", 0.2191, 0.8939, 0.5307], ["H", "2i", 0.2368, 0.2615, 0.2867], ["H", "2i", 0.2437, 0.8707, 0.0687], ["H", "2i", 0.2738, 0.6632, 0.4468], ["H", "2i", 0.3685, 0.8708, 0.403], ["H", "2i", 0.4072, 0.518, 0.7868], ["H", "2i", 0.4248, 0.7299, 1.0079], ["H", "2i", 0.4738, 0.6612, 0.3638], ["O", "2i", 0.1398, 0.3753, 0.436], ["O", "2i", 0.4282, 0.3012, 0.5305], ["N", "2i", 0.3554, 0.7941, 0.2118], ["S", "2i", 0.0759, 0.2618, 0.1207], ["S", "2i", 0.2646, 0.991, 0.934], ["Br", "2i", 0.0545, 0.0529, 0.6802]], "relaxed_in": "r²SCAN+rVV10", "starting_structure": "a measured one from the Crystallography Open Database"}, "values": {"mean_charges_e": {"C": 0.14, "H": 0.07, "O": -1.15, "N": -1.29, "S": 0.19, "Br": -0.08}, "charges_of_unlike_sites_e": {"C1": 0.42, "C2": 0.01, "C3": -0.29, "C4": -0.2, "C5": 0.0, "C6": -0.14, "C7": -0.11, "C8": -0.1, "C9": 0.57, "C10": 0.02, "C11": -0.02, "C12": 0.44, "C13": 0.14, "C14": 0.91, "C15": 0.05, "C16": 0.58, "H1": 0.04, "H2": 0.04, "H3": 0.09, "H4": 0.1, "H5": 0.07, "H6": 0.13, "H7": 0.08, "H8": 0.08, "H9": 0.09, "H10": 0.06, "H11": 0.04, "H12": 0.1, "H13": 0.05, "H14": 0.05, "S1": 0.26, "S2": 0.12}, "mean_basin_volumes_Å3": {"C": 10.0, "H": 6.4, "O": 13.7, "N": 22.2, "S": 26.1, "Br": 34.1}}, "ground_state": {"method": "r²SCAN+rVV10", "program": "our DFT code", "energy_above_hull_meV_per_atom": 296, "magnetic_order": "none"}, "notes_on_the_results": {"notes": ["The basins leave out 4% of the cell, where the density is under 0.001 electrons per bohr³."]}, "run_times": {"this_property": ["Our DFT code, r²SCAN+rVV10 single point with Bader charges (72 atoms, 60 k-points): 45 s on 16 vCPUs (Intel Xeon)."]}}